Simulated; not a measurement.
{"formula": "NiFeO3", "space_group": "R3", "property": "phonon spectrum", "method": {"name": "harmonic phonons by finite displacements in r²SCAN+U", "program": "The DFT code for the forces and phonopy 4.13 for the dynamical matrices, with our own scripts for the force constants, their interpolation and the sums", "known_error": "In our tests of r²SCAN on magnetic insulators, mostly with a U, the highest optical frequency at Γ, without any longitudinal shift, was typically 1% from the measured one and at worst 35% (17 crystals), and the entropy, which lacks the spins' part, up to 22% too low (4). Those tests had phonopy's usual interpolation, and not this one, which hasn't been tested against measurement. It's least sure for the softest sound waves, which it can make too stiff or too soft, and so for the displacements, above all in layers, chains or molecules."}, "notes": ["The force constants are from frozen waves at 4 distinct wavevectors, on a superlattice that is at least 9 Å across.", "The LO–TO splitting is from Born charges and ε∞ found by perturbation theory with PBEsol+U, on the crystal as relaxed in PBEsol+U, with a U of 3.5 eV on Fe and 6.2 eV on Ni, so the longitudinal modes and the highest frequency are less sure than the rest.", "The optical frequencies at Γ are without the shift of the longitudinal modes.", "On a superlattice under 10 Å across the displacements may be off by 5% or more, since it has few of the long waves on which they rest.", "The sums over the modes are given whether or not the crystal survives to each temperature, and leave out anharmonicity, thermal expansion and the spins' part.", "The forces are those of its calculated ferrimagnetic order at 0 K.", "An instability between the calculated wavevectors could be missed, as could a weak one to a uniform strain.", "The Debye temperature is that of a Debye spectrum with the same mean frequency, and can lie far from the usual one, which rests on the sound waves.", "Wavevectors q are in the reciprocal axes of the conventional cell.", "The remaining notes are on the crystal's structure and ground state.", "In our tests on oxides, the gap in r²SCAN with a U missed measured ones by 0.5 eV on average, and was about as often too wide as too narrow.", "r²SCAN+U can choose the wrong magnetic order, or give one to a crystal that really has none."], "caution": "The crystal's structure or ground state is in some doubt; see the notes after the results.", "values": {"has_imaginary_modes": false, "highest_frequency_cm-1": 637, "optical_frequencies_at_gamma_cm-1": [183, 232, 232, 234, 239, 239, 293, 293, 296, 325, 325, 347, 363, 363, 416, 429, 429, 467, 474, 474, 517, 517, 523, 539, 611, 615, 615], "highest_longitudinal_frequency_at_gamma_cm-1": 621, "frequencies_at_zone_boundary_cm-1": {"q = (0, 1/2, 1)": [131, 149, 165, 182, 185, 198, 214, 220, 255, 266, 303, 308, 333, 347, 363, 368, 371, 387, 402, 411, 474, 482, 492, 523, 542, 561, 573, 580, 600, 615], "q = (0, 0, 3/2)": [132, 132, 153, 153, 179, 195, 227, 254, 254, 262, 309, 309, 342, 342, 364, 364, 376, 406, 437, 437, 455, 455, 461, 531, 545, 545, 587, 591, 591, 624], "q = (1/2, 0, 1/2)": [135, 138, 146, 156, 180, 202, 248, 251, 258, 280, 284, 300, 316, 334, 352, 373, 387, 399, 412, 423, 456, 461, 498, 516, 530, 537, 567, 594, 619, 637]}, "dispersion_cm-1": {"(ζ, 0, 0)": {"ζ = 0": [0, 0, 0, 183, 232, 232, 233, 239, 240, 293, 296, 298, 325, 334, 347, 363, 368, 416, 429, 430, 467, 474, 492, 517, 523, 539, 594, 611, 615, 621], "ζ = 3/4*": [112, 120, 169, 178, 192, 197, 221, 231, 247, 281, 299, 312, 331, 340, 356, 366, 383, 393, 422, 435, 454, 464, 492, 525, 534, 541, 574, 595, 606, 623], "ζ = 3/2": [131, 149, 165, 182, 185, 198, 214, 220, 255, 266, 303, 308, 333, 347, 363, 368, 371, 387, 402, 411, 474, 482, 492, 523, 542, 561, 573, 580, 600, 615]}, "(ζ, ζ, 0)": {"ζ = 0": [0, 0, 0, 183, 232, 232, 233, 239, 240, 293, 296, 298, 325, 334, 347, 363, 368, 416, 429, 430, 467, 474, 492, 517, 523, 539, 594, 611, 615, 621], "ζ = 1/3*": [140, 154, 158, 162, 177, 197, 213, 237, 268, 285, 289, 305, 326, 336, 353, 367, 377, 392, 415, 420, 456, 474, 499, 526, 530, 549, 566, 595, 600, 628], "ζ = 1/2": [131, 149, 165, 182, 185, 198, 214, 220, 255, 266, 303, 308, 333, 347, 363, 368, 371, 387, 402, 411, 474, 482, 492, 523, 542, 561, 573, 580, 600, 615]}, "(0, 0, ζ)": {"ζ = 0": [0, 0, 0, 183, 232, 232, 234, 239, 239, 293, 293, 322, 325, 325, 348, 363, 363, 417, 429, 429, 468, 474, 474, 517, 517, 538, 597, 614, 615, 615], "ζ = 3/4*": [74, 75, 124, 184, 198, 201, 221, 244, 253, 302, 305, 309, 326, 330, 361, 366, 368, 412, 430, 433, 465, 466, 466, 526, 531, 534, 589, 605, 606, 621], "ζ = 3/2": [132, 132, 153, 153, 179, 195, 227, 254, 254, 262, 309, 309, 342, 342, 364, 364, 376, 406, 437, 437, 455, 455, 461, 531, 545, 545, 587, 591, 591, 624]}}, "density_of_states": {"bin_width_cm-1": 40, "percent_of_modes": [0, 1, 2, 6, 9, 8, 6, 8, 9, 10, 7, 7, 4, 9, 7, 6]}, "mean_frequency_cm-1": 366, "mean_frequency_by_element_cm-1": {"Ni": 225, "Fe": 290, "O": 438}, "debye_temperature_of_the_mean_frequency_K": 702, "widest_gap_cm-1": 15, "branch_groups": [{"branches": 20, "range_cm-1": [0, 437], "kinetic_energy_percent": {"O": 45, "Ni": 29, "Fe": 25}}, {"branches": 3, "range_cm-1": [451, 500], "kinetic_energy_percent": {"O": 92}}, {"branches": 7, "range_cm-1": [515, 637], "kinetic_energy_percent": {"O": 88, "Fe": 11}}], "zero_point_energy_meV_per_atom": 68.1, "vibrational_free_energy_meV_per_atom": {"50 K": 68, "100 K": 67, "200 K": 61, "298 K": 47, "600 K": -30, "1000 K": -189}, "vibrational_entropy_J_per_K_mol_atoms": {"50 K": 0.5, "100 K": 2.8, "200 K": 9.9, "298 K": 16.7, "600 K": 31.7, "1000 K": 43.8}, "isochoric_heat_capacity_J_per_K_mol_atoms": {"50 K": 1.4, "100 K": 6.1, "200 K": 14.6, "298 K": 19.0, "600 K": 23.2, "1000 K": 24.3}, "isochoric_specific_heat_at_298_K_J_per_g_K": 0.585, "mean_on_site_force_constant_N_per_m": {"Ni": 198, "Fe": 339, "O": 196}, "rms_displacement_along_one_axis_at_298_K_Å": {"Ni": 0.063, "Fe": 0.059, "O": 0.07}, "rms_displacement_along_one_axis_at_0_K_Å": {"Ni": 0.038, "Fe": 0.036, "O": 0.053}, "rms_displacement_by_axis_at_298_K_Å": {"Ni": {"c": 0.065, "perpendicular to c": 0.063}, "Fe": {"c": 0.062, "perpendicular to c": 0.058}, "O": {"c": 0.072, "perpendicular to c": 0.069}}}, "structure": {"cell": {"a": 4.979, "c": 13.539}, "sites": [["Ni", "3a", 0, 0, 0], ["Ni", "3a", 0, 0, 0.2924], ["Fe", "3a", 0, 0, 0.5001], ["Fe", "3a", 0, 0, 0.7983], ["O", "9b", -0.002, 0.7036, 0.893], ["O", "9b", 0.0065, 0.367, 0.0662]], "relaxed_in": "r²SCAN+U (U = 2.4 eV on Ni and 2.5 eV on Fe)", "starting_structure": "a calculated one from the Materials Project"}, "ground_state": {"method": "r²SCAN+U", "program": "dft", "energy_above_hull_meV_per_atom": 93, "magnetic_order": "ferrimagnetic", "kind_of_order_is_decided_in_this_method": false}, "notes_on_the_results": {"notes": ["For the interpolation, each force constant, apart from the dipoles' part, which is summed by Ewald's method, is shared among its pair's periodic images, with weights that fall as the seventh power of their distance, and the shares are then adjusted to meet Born and Huang's conditions of rotational invariance and zero stress. That leaves the modes at the superlattice's own wavevectors as they were calculated.", "The zone's boundary is listed only where a wave doubles the cell. The softest mode there has 41% of its kinetic energy on Fe, 38% on Ni and 21% on O. Fe moves furthest.", "The dispersion's lines are in the reciprocal axes of the conventional cell, and run from Γ up to the wave that doubles the primitive cell. A point with * is interpolated, which is least sure for the lowest branches, and can make a real mode imaginary, or an imaginary one real. At ζ = 0 the longitudinal modes have their shift for that direction. On a superlattice under 10 Å across, a low mode with * can be off by half or more, as one was in our test of HfVGe.", "The remaining notes are on the crystal's structure and ground state.", "The magnetic order is undecided, since the runs disagree on how the lowest states rank."]}, "run_times": {"this_property": ["r²SCAN+U single point, 93 runs (spin-polarised): from 20 s (10 atoms, 648 k-points) to 96 s (20 atoms, 324 k-points) on 16 vCPUs (AMD EPYC), summing to 1.8 h.", "PBEsol+U single point, 2 runs (10 atoms, spin-polarised): 11 s (98 k-points) and 27 s (8×8×8 k-mesh) on 4 vCPUs (AMD EPYC).", "PBEsol+U relaxation, 2 runs (10 atoms, spin-polarised): 11 s (432 k-points, 2 steps) and 17 s (6×6×6 k-mesh, 10 steps) on 16 vCPUs (AMD EPYC).", "PBEsol+U single point with band energies (10 atoms, 432 k-points, bands at 249 k-points, spin-polarised): 23 s on 16 vCPUs (AMD EPYC).", "PBEsol+U single point with band energies, 2 runs (10 atoms, 432 k-points, spin-polarised): 28 s (bands at 45 k-points) and 28 s (bands at 15 k-points) on 4 vCPUs (AMD EPYC).", "PBEsol+U DFPT permittivity and Born charges with their ground state (10 atoms, 245 k-points, further k-points of its own for the field's response, spin-polarised): 30 s on 16 vCPUs (AMD EPYC).", "phonopy, phonon spectrum and thermal properties from given force constants (10 atoms): 6 s on 4 vCPUs (AMD EPYC).", "phonopy, phonon spectrum and thermal properties from given force constants (10 atoms): 44 s on 1 vCPU (Intel Xeon).", "phonopy, phonon density of states from given force constants (10 atoms): 20 s on 1 vCPU (Intel Xeon).", "phonopy, phonon dispersion from given force constants (10 atoms): 1 s on 1 vCPU (Intel Xeon).", "Together these used 29 vCPU-hours."]}}